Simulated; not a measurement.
{"formula": "SrCa2Te3", "space_group": "Immm", "property": "point defect", "of": {"defect": "interstitial Ca"}, "method": {"name": "DD-RSH-CAM supercell at one k-point, with the atoms held where r²SCAN+rVV10 left them after a search in PBEsol, and corrected for its size", "program": "VASP 6.6.1, with our DFT code for the band gap and the permittivities, and pydefect 0.10.1 for the correction"}, "notes": ["Charges from +2 to 0 were calculated, in a supercell of 48 atoms whose images lie 11.2 Å apart. There, at one mean-value k-point, away from Γ, VASP relaxed six defect structures with PBEsol, and then, with r²SCAN+rVV10, the best at each charge that the defect held. A relaxation stops, often at its first step in the second functional, once it is predicted to gain under 4 meV more in the first or 8 meV in the second, and that gain is counted. One that runs out of steps may have up to 50 meV left. The size correction (after Kumagai and Oba) uses a static permittivity of 11.0 to 11.6 by axis.", "Only its likeliest places were calculated, so a lower one may have been missed.", "The remaining notes are on the crystal's structure and ground state.", "The gap in r²SCAN+rVV10 is typically 20 to 30% too narrow, by our tests.", "With spin–orbit coupling a gap in r²SCAN+rVV10 is usually too narrow, so it needn't be nearer the real one than the gap without."], "caution": "Some of these results are doubtful; see the notes after them.", "values": {"stable_charges": null, "transition_levels": null}, "structure": {"cell": {"a": 4.561, "b": 6.472, "c": 13.688}, "sites": [["Sr", "2a", 0, 0, 0], ["Ca", "4i", 0, 0, 0.3345], ["Te", "2d", 0.5, 0, 0.5], ["Te", "4j", 0.5, 0, 0.1738]], "relaxed_in": "r²SCAN+rVV10", "starting_structure": "a calculated one from the Alexandria database"}, "ground_state": {"method": "r²SCAN+rVV10", "program": "our DFT code", "energy_above_hull_meV_per_atom": 11, "magnetic_order": "none"}, "notes_on_the_results": {"notes": ["VASP then ran DD-RSH-CAM on two of the defect's structures and on the perfect cell, with the atoms held. Those are the states that were stable in r²SCAN or might become so, and the hybrid hasn't tested any other charge. The valence-band top is the perfect cell's highest level, moved by r²SCAN's step from its k-point to the true top, and the gap of 2.8 eV is DD-RSH-CAM's by our DFT code. These values leave out spin–orbit coupling, which narrows the ground state's gap by 0.27 eV. DD-RSH-CAM's share of exact exchange falls from 100% at short range to 17% at long range, which is the inverse of the crystal's electronic permittivity, and is half way between at 0.4 Å.", "Its levels in DD-RSH-CAM aren't settled, since at a charge of +1 a carrier has a wide orbital, which in so small a cell gains up to 0.3 eV too much by exchange with itself.", "Counting from the valence-band top, the study from r²SCAN+rVV10's energies, in HSE06's gap of 2.3 eV, has (+2/+1) shallow, about 0.15 eV from the conduction-band bottom by a hydrogen-like model; (+1/0) shallow, about 0.039 eV from the conduction-band bottom by a hydrogen-like model.", "These further numbers aren't settled. By DD-RSH-CAM's own states, at +2 and +1, (+2/+1) lies 0.46 eV below the conduction-band bottom. The energy of so spread an electron depends on the cell. At its one k-point, the perfect crystal's lowest empty level lies 0.30 eV above the conduction-band bottom, and the electron gains up to 0.27 eV by exchange with itself."], "on_the_method": {"known_error": "This sort of defect wasn't checked systematically, but donors' levels deeper than 0.1 eV were 0.4 eV from measured ones on average, and anion vacancies' 0.2 eV."}}, "run_times": {"this_property": ["Our DFT code, r²SCAN DFPT permittivity and Born charges with their ground state (6 atoms, 72 k-points, further k-points of its own for the field's response): 48 s on 4 vCPUs (AMD EPYC).", "Our DFT code, RPA@r²SCAN dielectric matrix at one q-point with its ground state (6 atoms, 4 k-points, 843 empty bands, 150 eV screening cutoff): 10 s on 16 vCPUs (AMD EPYC).", "Our DFT code, DD-RSH-CAM single point (6 atoms, 48 k-points): 40 s on 16 vCPUs (Intel Xeon).", "Our DFT code, DD-RSH-CAM's screened stand-in single point with band energies (6 atoms, 48 k-points, bands at 2 k-points): 74 s on 16 vCPUs (Intel Xeon).", "Our DFT code, r²SCAN single point, 2 runs (6 atoms): 6 s (48 k-points) and 11 s (192 k-points) on 4 vCPUs (AMD EPYC).", "Our DFT code, r²SCAN single point with band energies, 3 runs (6 atoms, 48 k-points): from 11 s (bands at 18 k-points) to 15 s (bands at 38 k-points) on 4 vCPUs (AMD EPYC), summing to 39 s.", "Our DFT code, HSE06 single point with band energies (6 atoms, 48 k-points, bands at 2 k-points): 47 s on 16 vCPUs (Intel Xeon).", "Our DFT code, r²SCAN single point with band energies (6 atoms, 135 k-points, bands at 4 k-points): 7 s on 4 vCPUs (Intel Xeon).", "Our DFT code, r²SCAN DFPT Γ-point phonons, permittivity and Born charges with their ground state (6 atoms, 72 k-points, further k-points of its own for the field's response): 32 s on 16 vCPUs (Intel Xeon).", "pydefect, finite-size charge corrections, 7 runs: 1 to 3 s each on 4 vCPUs (AMD EPYC), summing to 14 s.", "Its runs, timed or not, include those on the perfect crystal, and the semilocal search for the defect's structures."]}}